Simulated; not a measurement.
{"formula": "Ni8Pt", "space_group": "I4/mmm", "property": "magnetocrystalline anisotropy and orbital moments", "method": {"name": "r²SCAN with spin–orbit coupling, in the projected form, by second variation, summed by tetrahedra, without the spins' canting", "program": "dft", "known_error": "On 20 ferromagnetic metals in our tests, given their measured structures and orders, it had the measured easy direction for 16 and the anisotropy constant within a factor of two for 10, but another order can reverse its sign. r²SCAN has no unique form for spins that can tilt. On 60 random magnets with small cells, in the DFT code but with smearing, older PAW data and coarser k-meshes, the spin–orbit part in its multicollinear form, which we trust less, differed from the projected form's by a median of 21%, and had the other sign for 6."}, "notes": ["With so heavy an element, second variation can be a third off a self-consistent result.", "The anisotropy is for 0 K, and includes the dipolar energy. We haven't tested the orbital moments against measurements.", "An element's sites are numbered as they come in the structure.", "The remaining notes are on the crystal's structure and ground state.", "r²SCAN can give a metal moments that are too large, or that the real one lacks, and can choose the wrong order."], "values": {"anisotropy_constant_MJ_per_m3": -0.91, "anisotropy_energy_meV_per_magnetic_atom": -0.071, "easy_plane_at_right_angles_to": "c", "direction_is_clear_of_the_k_point_error": true, "field_that_turns_it_out_of_the_plane_T": 3.1, "spin_magnetisation_T": 0.73, "orbital_moments_μB": {"spins along c": {"Ni1": 0.045, "Ni2": 0.047, "Pt": 0.111}, "spins along a": {"Ni1": 0.036, "Ni2": 0.055, "Pt": 0.113}}}, "structure": {"cell": {"a": 7.515, "c": 3.545}, "sites": [["Ni", "8h", 0.3285, 0.3285, 0], ["Ni", "8i", 0.3382, 0, 0], ["Pt", "2a", 0, 0, 0]], "relaxed_in": "r²SCAN", "starting_structure": "a calculated one from the Alexandria database"}, "ground_state": {"method": "r²SCAN", "program": "dft", "energy_above_hull_meV_per_atom": 8, "magnetic_order": "ferromagnetic"}, "notes_on_the_results": {"notes": ["Spin–orbit coupling is added to the collinear state by second variation. In r²SCAN the spin moments within atomic spheres are Ni1 0.80, Ni2 0.84, Pt 0.31 μB. The magnetic atoms are taken to be those of Ni1 and Ni2.", "The spins lie in the plane at right angles to c. Along c they cost 0.071 meV per magnetic atom more, so K = −0.91 MJ/m³, to within about 0.14 from the k-points and how they are summed.", "In meV per magnetic atom, the energy along a less that along c is made of −0.073 from spin–orbit coupling in second variation with smearing, +0.001 from removing the smearing and +0.000 from the dipolar fields between the atoms (without a sample's shape). Half the change in each element's spin–orbit energy is Ni +0.021, Pt −0.091. That splits what two elements cause together equally between them, and would add up to the first part if second order were exact.", "Orbital moments are means over a site's atoms, projected on orthogonalised (Löwdin) atomic orbitals, in second variation, and positive where parallel to the atom's spin.", "As a magnet it has no easy axis, and so no magnetic hardness.", "The dipolar part is summed over the spin density of the run without spin–orbit coupling. It leaves out each atom's field on itself, taking an atom to be all the points that lie nearest to it.", "In its projected form, r²SCAN sees the spin density only along the direction that is being tested, so a tilt of the spins away from that direction has no exchange field. Symmetry lets the spins cant when they lie along some of these directions. The projected form leaves out the energy of that canting, which can exceed the whole anisotropy, and reverse its sign.", "The finest k-mesh has 10,125 points. The directions' energies are summed on it by tetrahedra, which have no smearing but converge more slowly with the k-mesh. The density, the spin and orbital moments and the elements' shares have a Gaussian smearing of 0.1 eV. The PAW data and the cutoff, of 627 eV, are the defaults of the DFT code."]}, "run_times": {"this_property": ["r²SCAN single point (9 atoms, 375 k-points, spin-polarised): 38 s on 4 vCPUs (Intel Xeon).", "NumPy and SciPy, dipolar sum over the spin density: 9 s on 4 vCPUs (Intel Xeon).", "r²SCAN single point with force-theorem magnetic anisotropy, continued from the converged state, 2 runs (9 atoms, 375 k-points, spin-polarised): 5.0 min (3,000-point k-mesh for the non-self-consistent bands) and 11 min (10,125-point k-mesh for the non-self-consistent bands) on 4 vCPUs (Intel Xeon).", "Together these used 67 vCPU-minutes."]}}